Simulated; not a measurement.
{"material": "HfO2 with N on 3.12% of the anion sites and H on 3.12% of the anion sites, stress-free", "series": ["Fluorite oxides with 2 N on anion sites and 2 H on anion sites, in a cell of 32 formula units, stress-free: the host changes", "HfO2 with 2 N on anion sites and 2 X on anion sites, in a cell of 32 formula units, stress-free: the element X changes", "HfO2 with n N on anion sites and n H on anion sites, in a cell of 32 formula units, stress-free: the number n changes"], "method": "Plane-wave PAW DFT in our DFT code, with static nuclei, in a neutral periodic cell of 32 formula units, Hf32O60N2H2. Structures were searched with the learned potential PET-MAD, which also proposed the steps, and relaxed on r²SCAN+rVV10's forces at the k-point (¼, ¼, ¼). Values in r²SCAN, PBEsol and LDA are each relaxed again in that functional, on its own lattice, and HSE06's are single points on the r²SCAN+rVV10 structures. Energies, gaps and charges are taken on four k-points that include Γ, after a search for lower electronic states, which also tries spin in the main method, and in the others if the gap is narrow. A gap is between the last filled and the first empty level there, a defect's included. The smooth cutoff is centred at 570 eV, or 510 eV in HSE06. The cell's edges are free and its angles held, but for the monoclinic phase's own. The polar phase's long axis is a, its polar and spacer layers alternate along b, and its polar axis is c. Space groups are those of the pure oxides. Each phase was tested for a plateau by relaxing its atoms further, towards 0.001 eV/Å, and then its cell if they moved, and any fall of over 0.5 meV per formula unit was kept. Coordinations are Hoppe's effective ones, with their weighted bond lengths. PET-MAD tried each compensating vacancy or guest anion on each site in turn, separately in each stress-free phase. The search for the tetragonal phase leans against forms in which Hf and Zr lose their eighth bond, and of two searches for a sevenfold phase, one that keeps it whole is preferred to one that half collapses. Two cells' levels are lined up by the mean electrostatic potential at their O atoms. There is no vibrational, surface or interface energy.", "known_errors": ["The checks against measurements give mean differences, for r²SCAN+rVV10 unless another method is named. Our marks were set beforehand. A value's is in brackets, and changes between compositions or stresses have to be within 50% of their size, with 80% going the right way.", "The polar phase's lattice constants, against measured ones of HfO2 with Ce, Y or Zr and of ZrO2: 0.6% off on 16 values (mark 1%). This met our marks.", "The HSE06 gap, against a film of Hf0.5Zr0.5O2: 6% too high on 1 value (mark 10%). This met our marks.", "The tetragonal phase's energy over the monoclinic's at 0 K, against the heats of that change in hot HfO2 and ZrO2: 28% too high on 2 values (mark 30%); the change is 98% off. This missed our marks.", "Whether the dopants with which one lab found a high remanent polarisation (Y, La, Sr, Ba, Nd, Sm and Er) favour polar over monoclinic HfO2, at 6.25%, more than those with a low one (Al, Ga, In, Mg, Co and Ni): 42 of 42 pairs go the right way. This met our marks. The order within either group wasn't tested.", "Which way HfO2's phases move with more Y, Sr, Ba, Mg or Ce, against experiment: 5 of 6 go the right way. This met our marks. The wrong one is Mg's.", "Other dopants weren't checked, nor the effects of vacancies or strain.", "VASP's r²SCAN+rVV10 differs by 6% on 23 energies (of 36 meV per formula unit on average).", "In undoped crystals, on 33 energies (of 47 meV per formula unit on average), the differences from the RPA are 6% for r²SCAN+rVV10, 33% for r²SCAN, 13% for PBEsol, 35% for LDA and 50% for HSE06.", "A doped cell's stress-free phases are searched twice, the second time harder. So a lower form may remain.", "Another quasi-random arrangement of the dopants changed 84 energies between phases by 24% on average, and 28 meV per formula unit at most."], "energy_over_the_polar_phase_meV_per_formula_unit": {"monoclinic (P2₁/c)": {"r²SCAN+rVV10": -61.3, "r²SCAN": -78.3, "PBEsol": -75.7, "LDA": -65.6, "HSE06": -86.7, "methods_agree_on_the_sign": "yes"}, "antipolar orthorhombic (Pbca)": {"r²SCAN+rVV10": -19.4, "r²SCAN": -16.1, "PBEsol": -16.5, "LDA": -18.2, "HSE06": -13.9, "methods_agree_on_the_sign": "yes"}, "tetragonal (P4₂/nmc)": {"r²SCAN+rVV10": 70.8, "r²SCAN": 69.1, "PBEsol": 67.1, "LDA": 59.5, "HSE06": 69.1, "methods_agree_on_the_sign": "yes"}, "non-polar orthorhombic (Pbcn)": {"r²SCAN+rVV10": 95.9, "r²SCAN": 51.7, "PBEsol": 94.2, "LDA": 152.2, "HSE06": 31.1, "methods_agree_on_the_sign": "yes"}}, "lowest_of_these": {"r²SCAN+rVV10": "monoclinic", "r²SCAN": "monoclinic", "PBEsol": "monoclinic", "LDA": "monoclinic", "HSE06": "monoclinic"}, "changes": {"from": "HfO2, stress-free", "the monoclinic (P2₁/c) phase's energy over the polar phase's, in meV per formula unit": {"r²SCAN+rVV10": -17.1, "r²SCAN": -16.6, "PBEsol": -14.9, "LDA": -16.0, "HSE06": -17.4, "methods_agree_on_the_sign": "yes"}, "the antipolar orthorhombic (Pbca) phase's energy over the polar phase's, in meV per formula unit": {"r²SCAN+rVV10": 0.4, "r²SCAN": -0.1, "PBEsol": 0.2, "LDA": 0.4, "HSE06": -0.5, "methods_agree_on_the_sign": "too close to tell"}, "the tetragonal (P4₂/nmc) phase's energy over the polar phase's, in meV per formula unit": {"r²SCAN+rVV10": -10.5, "r²SCAN": -13.6, "PBEsol": -8.2, "LDA": -8.8, "HSE06": -8.1, "methods_agree_on_the_sign": "yes"}, "the non-polar orthorhombic (Pbcn) phase's energy over the polar phase's, in meV per formula unit": {"r²SCAN+rVV10": 30.0, "r²SCAN": 31.3, "PBEsol": 31.6, "LDA": 29.2, "HSE06": 35.2, "methods_agree_on_the_sign": "yes"}, "the polar phase's gap, in eV": {"r²SCAN+rVV10": -0.51, "r²SCAN": -0.47, "PBEsol": -0.41, "LDA": -0.46, "HSE06": -0.65, "methods_agree_on_the_sign": "yes"}, "the polar phase's last filled and first empty levels, in eV": {"HSE06": [0.52, -0.13]}}, "phases": {"polar orthorhombic (Pca2₁)": {"search": "PET-MAD relaxed 251 starts, of which 251 kept this phase, and r²SCAN+rVV10 refined 18.", "r²SCAN+rVV10": {"a_b_c_A": [5.226, 5.02, 5.056], "volume_per_cation_site_A3": 33.16, "by_element": {"Hf": {"coordination": 6.8, "bond_A": 2.132, "bader_charge_e": 2.71}, "O": {"coordination": 3.4, "bond_A": 2.131, "bader_charge_e": -1.37}, "N": {"coordination": 3.9, "bond_A": 2.097, "bader_charge_e": -1.7}, "H": {"coordination": 2.9, "bond_A": 2.193, "bader_charge_e": -0.66}}, "mean_anion_shifts_from_fluorite_A": {"tetragonal_along_a": 0.345, "polar_along_c": 0.279, "antipolar_along_c": 0.28}, "rms_shift_from_the_pure_phase_A": 0.05}, "r²SCAN": {"a_b_c_A": [5.241, 5.032, 5.071]}, "PBEsol": {"a_b_c_A": [5.222, 5.02, 5.054]}, "LDA": {"a_b_c_A": [5.176, 4.98, 5.01]}, "gap_eV": {"r²SCAN+rVV10": 4.47, "r²SCAN": 4.51, "PBEsol": 3.97, "LDA": 3.91, "HSE06": 5.49}, "lowest_sites_found": [{"what": "N", "bonded_sites": ["Hf", "Hf", "Hf", "Hf"]}, {"what": "H", "bonded_sites": ["Hf", "Hf", "Hf"]}, {"what": "N", "bonded_sites": ["Hf", "Hf", "Hf", "Hf"]}, {"what": "H", "bonded_sites": ["Hf", "Hf", "Hf"]}]}, "monoclinic (P2₁/c)": {"search": "PET-MAD relaxed 251 starts, of which 251 kept this phase, and r²SCAN+rVV10 refined 18.", "r²SCAN+rVV10": {"a_b_c_A": [5.278, 5.104, 5.17], "angles_deg": [90.0, 90.0, 99.6], "volume_per_cation_site_A3": 34.32, "by_element": {"Hf": {"coordination": 6.7, "bond_A": 2.126, "bader_charge_e": 2.7}, "O": {"coordination": 3.4, "bond_A": 2.126, "bader_charge_e": -1.36}, "N": {"coordination": 4.0, "bond_A": 2.133, "bader_charge_e": -1.77}, "H": {"coordination": 2.8, "bond_A": 2.127, "bader_charge_e": -0.63}}}, "r²SCAN": {"a_b_c_A": [5.3, 5.123, 5.173], "angles_deg": [90.0, 90.0, 99.7]}, "PBEsol": {"a_b_c_A": [5.279, 5.107, 5.166], "angles_deg": [90.0, 90.0, 99.9]}, "LDA": {"a_b_c_A": [5.23, 5.061, 5.129], "angles_deg": [90.0, 90.0, 99.9]}, "gap_eV": {"r²SCAN+rVV10": 4.3, "r²SCAN": 4.33, "PBEsol": 3.75, "LDA": 3.67, "HSE06": 5.27}, "last_filled_and_first_empty_levels'_shifts_from_the_polar_phase_eV": {"HSE06": [0.02, -0.21]}, "lowest_sites_found": [{"what": "N", "bonded_sites": ["Hf", "Hf", "Hf", "Hf"]}, {"what": "H", "bonded_sites": ["Hf", "Hf", "Hf"]}, {"what": "N", "bonded_sites": ["Hf", "Hf", "Hf", "Hf"]}, {"what": "H", "bonded_sites": ["Hf", "Hf", "Hf"]}]}, "antipolar orthorhombic (Pbca)": {"search": "PET-MAD relaxed 251 starts, of which 251 kept this phase, and r²SCAN+rVV10 refined 18.", "r²SCAN+rVV10": {"a_b_c_A": [5.216, 4.993, 5.063], "volume_per_cation_site_A3": 32.96, "by_element": {"Hf": {"coordination": 6.8, "bond_A": 2.134, "bader_charge_e": 2.71}, "O": {"coordination": 3.5, "bond_A": 2.132, "bader_charge_e": -1.37}, "N": {"coordination": 4.0, "bond_A": 2.112, "bader_charge_e": -1.73}, "H": {"coordination": 2.9, "bond_A": 2.191, "bader_charge_e": -0.65}}}, "r²SCAN": {"a_b_c_A": [5.226, 5.008, 5.077]}, "PBEsol": {"a_b_c_A": [5.213, 4.993, 5.061]}, "LDA": {"a_b_c_A": [5.172, 4.951, 5.017]}, "gap_eV": {"r²SCAN+rVV10": 4.21, "r²SCAN": 4.22, "PBEsol": 3.66, "LDA": 3.6, "HSE06": 5.17}, "last_filled_and_first_empty_levels'_shifts_from_the_polar_phase_eV": {"HSE06": [0.14, -0.18]}, "lowest_sites_found": [{"what": "N", "bonded_sites": ["Hf", "Hf", "Hf", "Hf"]}, {"what": "H", "bonded_sites": ["Hf", "Hf", "Hf"]}, {"what": "H", "bonded_sites": ["Hf", "Hf", "Hf"]}, {"what": "N", "bonded_sites": ["Hf", "Hf", "Hf", "Hf"]}]}, "tetragonal (P4₂/nmc)": {"search": "PET-MAD relaxed 347 starts, of which 287 kept this phase, and r²SCAN+rVV10 refined 18.", "r²SCAN+rVV10": {"a_b_c_A": [5.167, 5.047, 5.046], "volume_per_cation_site_A3": 32.9, "by_element": {"Hf": {"coordination": 6.6, "bond_A": 2.137, "bader_charge_e": 2.72}, "O": {"coordination": 3.3, "bond_A": 2.14, "bader_charge_e": -1.37}, "H": {"coordination": 2.3, "bond_A": 2.048, "bader_charge_e": -0.62}, "N": {"coordination": 3.8, "bond_A": 2.12, "bader_charge_e": -1.77}}, "rms_shift_from_the_pure_phase_A": 0.1, "share_of_Hf_and_Zr_with_eight_bonds_of_those_that_vacancies_allow": 1}, "r²SCAN": {"a_b_c_A": [5.197, 5.069, 5.072]}, "PBEsol": {"a_b_c_A": [5.157, 5.045, 5.044]}, "LDA": {"a_b_c_A": [5.093, 5.003, 5.003]}, "gap_eV": {"r²SCAN+rVV10": 4.38, "r²SCAN": 4.32, "PBEsol": 3.86, "LDA": 3.74, "HSE06": 5.34}, "last_filled_and_first_empty_levels'_shifts_from_the_polar_phase_eV": {"HSE06": [0.22, 0.07]}, "lowest_sites_found": [{"what": "H", "bonded_sites": ["Hf", "Hf", "Hf", "Hf"]}, {"what": "N", "bonded_sites": ["Hf", "Hf", "Hf", "Hf"]}, {"what": "N", "bonded_sites": ["Hf", "Hf", "Hf", "Hf"]}, {"what": "H", "bonded_sites": ["Hf", "Hf", "Hf", "Hf"]}]}, "non-polar orthorhombic (Pbcn)": {"search": "PET-MAD relaxed 251 starts, of which 251 kept this phase, and r²SCAN+rVV10 refined 18.", "r²SCAN+rVV10": {"a_b_c_A": [5.704, 4.914, 5.205], "volume_per_cation_site_A3": 36.47, "by_element": {"Hf": {"coordination": 5.8, "bond_A": 2.081, "bader_charge_e": 2.72}, "O": {"coordination": 2.9, "bond_A": 2.08, "bader_charge_e": -1.37}, "H": {"coordination": 2.9, "bond_A": 2.205, "bader_charge_e": -0.68}, "N": {"coordination": 3.0, "bond_A": 2.022, "bader_charge_e": -1.7}}}, "r²SCAN": {"a_b_c_A": [5.739, 4.913, 5.226]}, "PBEsol": {"a_b_c_A": [5.705, 4.917, 5.2]}, "LDA": {"a_b_c_A": [5.602, 4.91, 5.135]}, "gap_eV": {"r²SCAN+rVV10": 4.37, "r²SCAN": 4.33, "PBEsol": 3.91, "LDA": 4.04, "HSE06": 5.27}, "last_filled_and_first_empty_levels'_shifts_from_the_polar_phase_eV": {"HSE06": [0.19, -0.03]}, "lowest_sites_found": [{"what": "H", "bonded_sites": ["Hf", "Hf", "Hf"]}, {"what": "N", "bonded_sites": ["Hf", "Hf", "Hf"]}, {"what": "N", "bonded_sites": ["Hf", "Hf", "Hf"]}, {"what": "H", "bonded_sites": ["Hf", "Hf", "Hf"]}]}}, "r²SCAN+rVV10_structure_of_the_polar_phase": {"cell_A": [[10.452, 0.0, 0.0], [0.0, 10.041, 0.0], [0.0, 0.0, 10.112]], "fractional_positions": {"Hf": "0.0154 0.0077 0.0005; 0.0159 0.0092 0.4991; 0.9841 0.2425 0.2503; 0.9833 0.2416 0.7487; 0.0173 0.5091 0.0005; 0.0179 0.5103 0.4986; 0.9907 0.7375 0.2561; 0.9844 0.7401 0.7497; 0.2330 0.0088 0.2512; 0.2332 0.0070 0.7482; 0.2644 0.2370 0.9944; 0.2655 0.2405 0.5008; 0.2286 0.5195 0.2557; 0.2340 0.5082 0.7500; 0.2675 0.7414 0.9981; 0.2650 0.7397 0.4979; 0.5173 0.0091 0.0005; 0.5179 0.0103 0.4986; 0.4907 0.2375 0.2561; 0.4844 0.2401 0.7497; 0.5154 0.5077 0.0005; 0.5159 0.5092 0.4991; 0.4841 0.7425 0.2503; 0.4833 0.7416 0.7487; 0.7286 0.0195 0.2557; 0.7340 0.0082 0.7500; 0.7675 0.2414 0.9981; 0.7650 0.2397 0.4979; 0.7330 0.5088 0.2512; 0.7332 0.5070 0.7482; 0.7644 0.7370 0.9944; 0.7655 0.7405 0.5008", "O": "0.1348 0.1459 0.1253; 0.1166 0.1458 0.3746; 0.1321 0.1443 0.6250; 0.1177 0.1451 0.8748; 0.0719 0.4089 0.1779; 0.1830 0.4055 0.4274; 0.0679 0.4094 0.6803; 0.1852 0.4104 0.9321; 0.1330 0.6468 0.1211; 0.1331 0.6453 0.6283; 0.1170 0.6439 0.8752; 0.0614 0.9119 0.1827; 0.1839 0.9135 0.4326; 0.0650 0.9101 0.6813; 0.1829 0.9106 0.9310; 0.3831 0.1124 0.1257; 0.3645 0.1071 0.3743; 0.3833 0.1045 0.6248; 0.3669 0.1030 0.8742; 0.4301 0.3423 0.4276; 0.3164 0.3381 0.6823; 0.4326 0.3379 0.9345; 0.3817 0.6042 0.1260; 0.3713 0.6048 0.3753; 0.3820 0.6044 0.6247; 0.3681 0.6041 0.8751; 0.3172 0.8422 0.1779; 0.4320 0.8417 0.4269; 0.3161 0.8387 0.6827; 0.4352 0.8392 0.9306; 0.6330 0.1468 0.1211; 0.6331 0.1453 0.6283; 0.6170 0.1439 0.8752; 0.5614 0.4119 0.1827; 0.6839 0.4135 0.4326; 0.5650 0.4101 0.6813; 0.6829 0.4106 0.9310; 0.6348 0.6459 0.1253; 0.6166 0.6458 0.3746; 0.6321 0.6443 0.6250; 0.6177 0.6451 0.8748; 0.5719 0.9089 0.1779; 0.6830 0.9055 0.4274; 0.5679 0.9094 0.6803; 0.6852 0.9104 0.9321; 0.8817 0.1042 0.1260; 0.8713 0.1048 0.3753; 0.8820 0.1044 0.6247; 0.8681 0.1041 0.8751; 0.8172 0.3422 0.1779; 0.9320 0.3417 0.4269; 0.8161 0.3387 0.6827; 0.9352 0.3392 0.9306; 0.8831 0.6124 0.1257; 0.8645 0.6071 0.3743; 0.8833 0.6045 0.6248; 0.8669 0.6030 0.8742; 0.9301 0.8423 0.4276; 0.8164 0.8381 0.6823; 0.9326 0.8379 0.9345", "N": "0.1201 0.6452 0.3747; 0.6201 0.1452 0.3747", "H": "0.3130 0.3405 0.1758; 0.8130 0.8405 0.1758"}}, "notes_on_the_results": {"doubts": ["Of the Hf and Zr that could have eight bonds in the tetragonal cell, fewer keep them in r²SCAN (56%) than in r²SCAN+rVV10 (100%). So that cell has distorted there, and part of the difference between the functionals is one of structure."]}, "run_times": ["one phase's search with PET-MAD, and its r²SCAN+rVV10 relaxations in our DFT code, 10 runs (96 atoms): 978 to 7,026 s each on 8 vCPUs (AMD EPYC 9755, Intel Xeon).", "tighter r²SCAN+rVV10 relaxations of the phases in our DFT code, 5 runs (96 atoms): 70 to 120 s each on 8 vCPUs (AMD EPYC 9755).", "r²SCAN+rVV10 single points in our DFT code, with a search for lower electronic states and Bader charges (96 atoms): 2,388 s on 8 vCPUs (AMD EPYC 9755).", "the phases, bands and saddle relaxed again in r²SCAN, in our DFT code, with steps from PET-MAD (96 atoms): 2,909 s on 8 vCPUs (AMD EPYC 9755).", "tighter r²SCAN relaxations of the phases in our DFT code (96 atoms): 454 s on 8 vCPUs (AMD EPYC 9755).", "r²SCAN single points in our DFT code, with a search for lower electronic states (96 atoms): 1,774 s on 8 vCPUs (AMD EPYC 9755).", "the phases, bands and saddle relaxed again in PBEsol, in our DFT code, with steps from PET-MAD (96 atoms): 1,548 s on 8 vCPUs (AMD EPYC 9755).", "tighter PBEsol relaxations of the phases in our DFT code (96 atoms): 279 s on 8 vCPUs (AMD EPYC 9755).", "PBEsol single points in our DFT code, with a search for lower electronic states (96 atoms): 375 s on 8 vCPUs (AMD EPYC 9755).", "the phases, bands and saddle relaxed again in LDA, in our DFT code, with steps from PET-MAD (96 atoms): 2,616 s on 8 vCPUs (AMD EPYC 9755).", "tighter LDA relaxations of the phases in our DFT code (96 atoms): 332 s on 8 vCPUs (AMD EPYC 9755).", "LDA single points in our DFT code, with a search for lower electronic states (96 atoms): 227 s on 8 vCPUs (AMD EPYC 9755).", "HSE06 single points in our DFT code, with a search for lower electronic states, 2 runs (96 atoms): 82 to 86 s each on one H100.", "r²SCAN+rVV10 single points in our DFT code, with a search for lower electronic states (96 atoms): 228 s on 8 vCPUs (AMD EPYC 9755)."]}